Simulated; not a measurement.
{"formula": "Sm2Zr2O7", "space_group": "Fd-3m", "property": "surface energy and band edges", "of": {"face": "(3 1 0)", "terminations": ["O, with SmZr at 0.13 Å beneath it as cut", "O, with SmZrO3 at 0.45 Å beneath it as cut"]}, "method": {"name": "r²SCAN on a slab", "program": "our DFT code"}, "notes": ["The cut breaks 15.7 Sm–O (2.30 to 2.56 Å) and 7.9 Zr–O (2.09 Å) bonds per nm², for the two new faces together.", "The slab's two sides differ, so its energy and stress are their means, and any pair of numbers is in the order of the terminations.", "The slab is bare and stoichiometric. A learned potential (PET-OMat) chose its cut.", "The remaining notes are on the crystal's structure and ground state.", "Sm is calculated as trivalent, with its 4f electrons held in the core, so their moment and levels are left out. Its PAW file is pslibrary's, regenerated with an added f projector that was set by agreement with VASP.", "Sm's empty 4f level may really lie below the conduction band, and narrow the gap.", "The gap in r²SCAN is usually too narrow, unless a real 4f level lies inside it."], "caution": "Some of these results are doubtful; see the notes after them.", "structure": {"origin_choice": 2, "cell": {"a": 10.619}, "sites": [["Sm", "16c", 0, 0, 0], ["Zr", "16d", 0.5, 0.5, 0.5], ["O", "8a", 0.125, 0.125, 0.125], ["O", "48f", 0.4133, 0.125, 0.125]], "relaxed_in": "r²SCAN", "starting_structure": "a calculated one from the Materials Project", "slab": {"atoms": 220, "thickness_A": 16.8, "surface_cell": {"a": 10.62, "b": 16.79, "gamma": 90.0}}}, "values": {"mean_surface_energy_J_per_m2": null, "ionisation_energy_eV": null, "electron_affinity_eV": null}, "ground_state": {"method": "r²SCAN", "program": "our DFT code", "energy_above_hull_meV_per_atom": 0, "magnetic_order_without_4f_moments": "none"}, "notes_on_the_results": {"notes": ["As cut, the slab has an electric field inside, from a polar cut or from charge that passes between its sides, and it wasn't relaxed. Another termination of this face needn't have one. Such a field tilts a slab's levels, and makes its energy depend on its thickness. So its figures are unreliable, and none is given as a value.", "The remaining notes are on the crystal's structure and ground state.", "Learned potentials relaxed some other structures of this formula and put them higher, and DFT didn't calculate them, so one may still be lower."], "on_the_method": {"known_error": "None applies, since it gives no value."}}, "run_times": {"this_property": ["The learned potential PET-OMat, first guess at the structure, which DFT may not use (22 atoms): 10 s on 4 vCPUs (AMD EPYC).", "The learned potential PET-OMat, screening and relaxations of candidate slabs, 7 runs: from 10 s (at most 128 atoms) to 6.7 min (at most 128 atoms, 7 faces) on 16 vCPUs (AMD EPYC), summing to 24 min.", "Our DFT code, r²SCAN single point, 23 runs: from 20 s (66 atoms, 9 k-points, cell with vacuum) to 32 min (176 atoms, 30 k-points, cell with vacuum) on 16 vCPUs (AMD EPYC), summing to 2.9 h.", "Our DFT code, r²SCAN single point, 7 runs: from 18 s (22 atoms, 72 k-points) to 40 s (44 atoms, 24 k-points) on 4 vCPUs (AMD EPYC), summing to 3.1 min.", "Our DFT code, r²SCAN single point with band energies, 2 runs (22 atoms, bands at 1 k-point): 7 s (16 k-points) and 8 s (3×3×3 k-mesh) on 4 vCPUs (AMD EPYC).", "Our DFT code, HSE06 single point (22 atoms, 16 k-points): 21 s on 16 vCPUs (AMD EPYC).", "Together these used 53 vCPU-hours.", "These runs were for 8 cuts of its faces together."]}}